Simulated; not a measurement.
{"formula": "TiO", "space_group": "P-62m", "property": "surface energy and work function", "of": {"face": "(1 0 -1 0)", "termination": "half a plane of TiO, with Ti at 1.44 Å beneath it as cut"}, "method": {"name": "r²SCAN on a slab", "program": "dft", "known_error": "In our r²SCAN tests, work functions were 0.2 eV too low on average and up to 0.7 (37 faces of 16 crystals), and five elements' mean surface energies within 21% of measurement; compounds' are untested."}, "notes": ["The surface stress is rough: in our test on one face of a metal, it went from 0.8 to 1.9 N/m with the mesh and the thickness.", "The cut leaves half of one plane on each side, and a face that ends in a whole plane can have very different values.", "The cut breaks 21.0 Ti–O (1.96 to 2.10 Å) and 7.0 Ti–Ti (2.87 Å) bonds per nm², for the two new faces together.", "In r²SCAN+U (U = 1.4 eV on Ti) the crystal is a metal. Here it's relaxed and cut without the U, since our slabs can't be started from the orbitals that it fills with one. The slab's d or f electrons may still have settled in other orbitals than the crystal's, which isn't checked directly.", "The slab's atoms weren't shaken in DFT, so any distortion that orders the orbitals at the face may have been missed. In our tests with a U on six faces whose ions have a choice of orbitals, shaking lowered two surface energies, by 12 and 23%.", "The slab is bare and stoichiometric. A learned potential (PET-OMat) chose its cut and starting positions, from which r²SCAN relaxed it. A reconstruction may have been missed, and no other thickness was tried."], "structure": {"cell": {"a": 4.979, "c": 2.866}, "sites": [["Ti", "1a", 0, 0, 0], ["Ti", "2d", "1/3", "2/3", 0.5], ["O", "3f", 0.3942, 0, 0]], "relaxed_in": "r²SCAN", "starting_structure": "a calculated one from the Materials Project", "slab": {"atoms": 48, "thickness_A": 17.2, "surface_cell": {"a": 2.87, "b": 9.96, "gamma": 90.0}}}, "values": {"surface_energy_J_per_m2": 2.29, "work_function_eV": 3.78, "tensile_surface_stress_averaged_over_directions_N_per_m": 1.7, "outer_atoms_move_out_from_slab_middle_A": {"O": -0.1, "Ti": -0.14}}, "measured": ["Measured on TiO (phase not stated): work function 4.7 eV (photoemission spectroscopy)."], "ground_state": {"method": "r²SCAN", "program": "dft", "energy_above_hull_meV_per_atom": 0, "magnetic_order": "none"}, "notes_on_the_results": {"notes": ["Another cut of this face gives 2.21 J/m²."]}, "run_times": {"this_property": ["The learned potential PET-OMat, first guess at the structure, which DFT may not use (6 atoms): 8 s on 4 vCPUs (AMD EPYC).", "The learned potential PET-OMat, screening and relaxations of candidate slabs, 3 runs (at most 112 atoms): from 41 s (1 face) to 3.0 min (11 faces) on 16 vCPUs (AMD EPYC), summing to 4.7 min.", "r²SCAN relaxation in a fixed cell, 4 runs (cell with vacuum): from 2.2 min (30 atoms, 65 k-points, 5 steps) to 10 min (48 atoms, 52 k-points, 6 steps) on 16 vCPUs, summing to 18 min.", "r²SCAN single point, 5 runs: from 49 s (24 atoms, 209 k-points, cell with vacuum) to 3.2 min (48 atoms, 114 k-points, cell with vacuum) on 16 vCPUs (AMD EPYC), summing to 7.2 min.", "r²SCAN single point, 3 runs (6 atoms): from 56 s (3,388 k-points) to 60 s (3,591 k-points) on 4 vCPUs (AMD EPYC), summing to 2.9 min.", "Together these used 8.1 vCPU-hours.", "These runs were for 4 cuts of its faces together."]}}